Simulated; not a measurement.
{"formula": "Sr3Ge2B6O16", "space_group": "P-1", "property": "point defect", "of": {"defect": "O vacancy", "site": ["O", "2i", 0.3312, 0.9347, 0.2043]}, "method": {"name": "r²SCAN supercell at one k-point, searched from several starting structures in PBEsol, corrected for its size, and set against HSE06's band edges", "program": "VASP 6.6.1, with our DFT code for the band edges and the permittivity, and pydefect 0.10.1 for the correction", "known_error": "Seven anion vacancies' levels were 0.6 eV from measured ones on average; formation energies were 0.5 eV off for Schottky and Frenkel pairs, nearly all in halides, and a like calculation of neutral oxygen vacancies was 0.8 eV off."}, "notes": ["The remaining notes are on the crystal's structure and ground state.", "The gap in r²SCAN is typically 20 to 30% too narrow, by our tests."], "caution": "Some of these results are doubtful; see the notes after them.", "values": {"host_band_gap_eV": 6.61, "stable_charges": [2, 0], "further_charges_may_be_stable": true, "transition_levels": [{"charges": "+2/0", "above_valence_band_eV": 3.82, "below_conduction_band_eV": 2.79}], "formation_energy_with_fermi_level_at_valence_band_top_eV": {"+2": -4.17, "+1": -0.28, "0": 3.46}, "formation_energy_with_fermi_level_in_mid_gap_eV": 2.43, "growth_for_these_energies": {"favours_the_defect": "most", "chemical_potentials_from_elements_at_0_K_eV": {"O": -2.87}, "in_equilibrium_with": ["elemental Ge", "solid SrB₂O₄ from the Materials Project"]}, "opposite_growth": {"chemical_potentials_from_elements_at_0_K_eV": {"O": -1.1}, "in_equilibrium_with": ["O₂ gas at 1000 K and 1 bar"], "adds_to_formation_energy_eV": 1.76}, "capture_of_a_carrier": {"charge_before": 0, "captures": "hole", "zero_phonon_line_eV": 3.74, "relaxation_energy_eV": 2.63, "mean_phonon_energy_meV": 81, "huang_rhys_factor": null, "classical_barrier_to_nonradiative_capture_eV": 0.12, "emission_peak_if_radiative_eV": null, "emission_width_at_300_K_eV": null}}, "structure": {"cell": {"a": 5.005, "b": 7.343, "c": 8.483, "alpha": 76.49, "beta": 77.2, "gamma": 89.74}, "sites": [["Sr", "1a", 0, 0, 0], ["Sr", "2i", 0.0967, 0.593, 0.7575], ["Ge", "2i", 0.2991, 0.1856, 0.553], ["B", "2i", 0.2707, 0.7422, 0.3042], ["B", "2i", 0.46, 0.3117, 0.9606], ["B", "2i", 0.4611, 0.0903, 0.2409], ["O", "2i", 0.0293, 0.3074, 0.6406], ["O", "2i", 0.1869, 0.3216, 0.9883], ["O", "2i", 0.266, 0.1827, 0.3535], ["O", "2i", 0.2935, 0.9639, 0.6885], ["O", "2i", 0.3312, 0.9347, 0.2043], ["O", "2i", 0.3748, 0.6112, 0.1974], ["O", "2i", 0.3871, 0.704, 0.454], ["O", "2i", 0.409, 0.7719, 0.9147]], "relaxed_in": "r²SCAN", "starting_structure": "a measured one from the Crystallography Open Database"}, "ground_state": {"method": "r²SCAN", "program": "our DFT code", "energy_above_hull_meV_per_atom": 0, "magnetic_order": "none"}, "notes_on_the_results": {"notes": ["Charges from +2 to 0 were calculated, in a supercell of 108 atoms whose images lie 10.2 Å apart. There, at one mean-value k-point, away from Γ, VASP relaxed nine defect structures with PBEsol, and then, with r²SCAN, the best at each charge that the defect held. A relaxation stops, often at its first step in the second functional, once it is predicted to gain under 4 meV more in the first or 8 meV in the second, and that gain is counted. One that runs out of steps may have up to 50 meV left. The size correction (after Kumagai and Oba) uses a static permittivity of 7.4 to 9.2 by axis. Of three sites it is on the one that is lowest at a charge of +2, by 0.13 and 0.86 eV in PBEsol. Its other charges were started only there, and on another site its levels may differ. Of the eight sites that O has, only three were calculated.", "Aligned by the mean electrostatic potential, HSE06's valence-band top lies 0.87 eV below r²SCAN's, and its conduction-band bottom 0.36 eV above r²SCAN's, whose gap is 5.38 eV with the supercell's settings. Unless it is said below, a deep level stays put while those edges move, so its depth changes by that edge's shift.", "The level (+2/0) takes more than one electron at once, but there the charge +1 lies 0.07 eV higher, so near that a negative U isn't shown.", "At a charge of +2, its 2 nearest B (at first 1.45 Å away) move about 0.45 Å outwards. At a charge of 0, its 2 nearest B (at first 1.45 Å away) move about 0.3 Å inwards.", "At a charge of 0 the defect can capture a hole from the valence-band top, which frees 3.74 eV. The atoms then move, by 9.3 amu^½ Å in mass-weighted distance, and give 2.63 eV to phonons, so the emission peaks at 1.11 eV. Of that relaxation, 0.40 eV is the correction for the cell's size, mostly for the ions' polarisation beyond it. The motion and its forces are only those within the cell. By the forces that set off that motion, the phonons' mean energy is 81 meV, and so the Huang–Rhys factor is 33. That makes the band 1.09 eV wide at half its height in the cold, and 1.13 eV at 300 K. The two states' parabolas cross 0.12 eV up, which is the classical barrier to capture without light. Any error in HSE06's gap passes into these energies. This capture is at the level (+1/0), 3.74 eV above the valence-band top and 2.87 eV below the conduction-band bottom. That isn't among the levels above, since the state at a charge of +1 misses being stable by 0.07 eV where it comes nearest. In that state, with one unpaired electron and 81% of the atoms' spin on one Ge and two O, one O atom nearby moves 1.3 Å, to lie between two empty sites, and then has 1 B at 1.34 Å. Stiff modes rule the phonons' mean energy, and far softer ones the atoms' motion, so that Huang–Rhys factor can't be trusted. By these energies so much of what the capture frees goes to phonons that it would hardly give light, so its peak and width are only for information. The hole is taken from its band's edge, though by this method it first traps itself in this crystal, by 1.06 eV, which would lower the zero-phonon line by as much. In our tests in GaN, this method's emission peaks were 0.15 to 0.9 eV too low.", "No run was made at a negative charge, since the search stops where PBEsol shows no level of the defect's own for more electrons, so such a state isn't ruled out.", "O₂ is taken as no richer than at 1000 K and 1 bar, and all else is at 0 K. With the Fermi level less than 2.09 eV above the valence-band top its energy is below zero, so it would form until it had pushed the Fermi level back.", "Only the nearest neighbours are listed, so longer bonds may be left out. HSE06 often makes so wide a gap too narrow, by a few tenths of an eV or, in the widest, by over 2 eV, so levels may lie further from one edge or both than is given, and one just inside the true gap may be missed. The edges' error also passes into the formation energies of charged states, and of those with a shallow or localised carrier."]}, "run_times": {"this_property": ["Our DFT code, r²SCAN single point (27 atoms, 36 k-points): 20 s on 4 vCPUs (Intel Xeon).", "Our DFT code, HSE06 single point with band energies (27 atoms, 24 k-points, bands at 1 k-point): 2.9 min on 16 vCPUs (Intel Xeon).", "Our DFT code, r²SCAN single point with band energies (27 atoms, 72 k-points, bands at 4 k-points): 16 s on 16 vCPUs (Intel Xeon).", "Our DFT code, r²SCAN DFPT Γ-point phonons, permittivity and Born charges with their ground state (27 atoms, 36 k-points, further k-points of its own for the field's response): 73 s on 16 vCPUs (AMD EPYC).", "pydefect, finite-size charge corrections, 10 runs: 2 s each on 4 vCPUs, summing to 20 s.", "Its runs, timed or not, include those on the perfect crystal, and any on an element, but not those behind its hull of competing phases."]}}